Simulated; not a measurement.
{"formula": "La3Pd2Ge3", "space_group": "Cmcm", "property": "electric field gradients and quadrupole couplings", "method": {"name": "r²SCAN", "program": "our DFT code", "known_error": "In our tests on 74 crystals, 83 quadrupole couplings of various elements lay typically 10% from the measured ones, and within 25% four times in five, though small ones can be far off."}, "notes": ["The gradients are for atoms at rest. Vzz is the tensor's principal value of largest size. A coupling is the size of eQVzz/h, for the isotope's tabulated quadrupole moment Q (Stone, IAEA, INDC(NDS)-0833, 2021). A site's number counts its element's sites in the structure's order.", "The gradient at Pd is what is left of large parts that cancel. In our repeats of gradients over 0.3 × 10²¹ V/m² that passed our other checks, our DFT code's and VASP's sizes differed by over a quarter at 3 of 36 sites of Pd and 12 of 55 of Pt."], "caution": "Some of these results are doubtful; see the notes after them.", "structure": {"cell": {"a": 4.383, "b": 11.16, "c": 15.781}, "sites": [["La", "4c", 0, 0.0895, 0.25], ["La", "8f", 0, 0.3637, 0.0942], ["Pd", "8f", 0, 0.3463, 0.6193], ["Ge", "4c", 0, 0.8014, 0.25], ["Ge", "8f", 0, 0.0861, 0.0496]], "relaxed_in": "r²SCAN", "starting_structure": "a calculated one from the Alexandria database"}, "values": {"sites": {"La1": {"Vzz_1e21_V_per_m2": -7.09, "asymmetry": 0.37, "Vzz_axis": "along c (towards a neighbouring Ge)", "isotope": "139La", "quadrupole_coupling_size_MHz": 35.3, "highest_NQR_line_MHz": 7.47}, "La2": {"Vzz_1e21_V_per_m2": 4.29, "asymmetry": 0.7, "Vzz_axis": "at 51° to its shortest bond (to Ge)", "isotope": "139La", "quadrupole_coupling_size_MHz": 21.4, "highest_NQR_line_MHz": 4.35}, "Pd": {"Vzz_1e21_V_per_m2": 16.8, "asymmetry": 0.14, "isotope": "105Pd", "quadrupole_coupling_size_MHz": 268, "highest_NQR_line_MHz": 80.1}, "Ge1": {"Vzz_1e21_V_per_m2": -3.97, "asymmetry": 0.44, "isotope": "73Ge", "quadrupole_coupling_size_MHz": 18.8, "highest_NQR_line_MHz": 3.09}, "Ge2": {"Vzz_1e21_V_per_m2": 4.86, "asymmetry": 0.36, "isotope": "73Ge", "quadrupole_coupling_size_MHz": 23.0, "highest_NQR_line_MHz": 3.8}}}, "ground_state": {"method": "r²SCAN", "program": "our DFT code", "energy_above_hull_meV_per_atom": 0, "magnetic_order": "none"}, "notes_on_the_results": {"notes": ["At Pd, Ge1 and Ge2, a coarser mesh of k-points may change the gradient by up to a quarter, or by 0.04 × 10²¹ V/m² where it is small."]}, "run_times": {"this_property": ["Our DFT code, r²SCAN single point with electric field gradients, 2 runs (16 atoms): 20 s (288 k-points) and 29 s (480 k-points) on 16 vCPUs (AMD EPYC)."]}}